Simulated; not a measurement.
{"formula": "Sr3In4Pb", "space_group": "Cmcm", "property": "optical response and colour of a metal", "method": {"name": "r²SCAN", "program": "dft", "known_error": "In our tests on 21 metals, its reflectance near 633 nm missed the measured one by 4 percentage points in the median, but by 19 to 28 in copper, TiN and AuAl₂, and in an earlier test by 38 in VN."}, "notes": ["The spectrum is that of independent particles, without local fields or spin–orbit coupling. The free electrons' damping isn't calculated, but taken as 0.1 eV. The transitions between bands are smeared by 0.1 eV, and their lifetimes, which would smooth peaks and dips, are left out.", "A reflectance is a flat surface's at normal incidence, and the colour is that of its mirror reflection in daylight. They and ε are means over polarisations. The film is free-standing and has that mean ε, and the sunlight is AM1.5G. The sphere is far smaller than the wavelength, and a value for a range is a mean over photon energy.", "The lowest plasmon is taken as the first energy at which ε₁ rises through zero with an ε₂ under 2, or under 5 if that zero is sharp. The strongest peak of energy loss can lie far higher. Over 8 eV ε₁ often grazes zero, so the plasmon can be many eV wide, and another zero could have counted. Its energy hasn't been tested against measurement."], "structure": {"cell": {"a": 5.126, "b": 11.876, "c": 16.624}, "sites": [["Sr", "4c", 0, 0.1365, 0.25], ["Sr", "8f", 0, 0.4071, 0.1079], ["In", "8f", 0, 0.115, 0.0347], ["In", "8f", 0, 0.2941, 0.5968], ["Pb", "4c", 0, 0.8438, 0.25]], "relaxed_in": "r²SCAN", "starting_structure": "a calculated one from the Materials Project"}, "values": {"unscreened_plasma_energy_of_free_electrons_eV": 1.8, "least_unscreened_plasma_energy_over_polarisations_eV": 1.33, "polarisation_of_plasmon_and_onset": "along a", "lowest_plasmon_eV": 10.89, "interband_onset_eV": null, "reflectance_percent": {"450 nm": 63, "550 nm": 59, "633 nm": 56, "650 nm": 56}, "permittivity_at_633_nm": {"ε1": 3.8, "ε2": 29}, "interband_ε2": {"0.5 eV": 28, "0.75 eV": 23, "1 eV": 19, "1.25 eV": 24, "1.5 eV": 28, "2 eV": 28, "3 eV": 14, "5 eV": 3.9}, "colour_CIELAB": {"L*": 81, "a*": -1, "b*": -4, "C*": 4}, "sunlight_absorbed_by_an_opaque_piece_percent": 43, "daylight_through_a_10_nm_film_percent": 16, "width_of_hyperbolic_range_eV": 0.0, "absorption_of_a_small_sphere_in_water_um2_per_um3": {"400 to 700 nm": 12, "700 to 1350 nm": 3.6}, "mean_interband_ε2_from_800_to_2500_nm": 24}, "ground_state": {"method": "r²SCAN", "program": "dft", "energy_above_hull_meV_per_atom": 14, "magnetic_order": "none"}, "notes_on_the_results": {"notes": ["The free electrons' plasma energy is 1.80 eV (2.3 along a, 1.6 along b and 1.3 along c). The plasmon is given for light polarised along a, where the crystal conducts best. That polarisation's ε₁ first rises through zero at 0.34 eV, but with an ε₂ of 66 that is too damped to count as a plasmon. The lowest zero that is sharp, or has little loss, is the plasmon at 10.89 eV.", "Up to 8 eV, the mean ε₂ of the transitions between bands has a local peak of 31 at 1.8 eV. For light polarised along a, the ε₂ of the transitions between bands is already over 1 at 0.3 eV, the lowest energy that is looked at, so no onset is given. A clear window, in which it stays under 1 just above the plasmon, is looked for only where the plasmon lies under 5 eV.", "At 633 nm, by axis, ε is 7.3 + 19i along a, 7.6 + 28i along b and −3.4 + 38i along c. Depending on the polarisation, it reflects 48% along a, 56% along b and 65% along c, a contrast of 17 points.", "The absorption of a small sphere of it in water has no strong, clear peak between 0.5 and 5 eV, but rises to 138 μm² per μm³ by 5 eV. The sphere's plasmon needs ε₁ near −3.5 and a small ε₂.", "From 1.91 eV to 2.44 eV, ε₁ is negative for one polarisation and positive for another. But to count as hyperbolic it has to be larger in size than ε₂ in both, and no such range is 0.05 eV wide. Within that stretch it comes nearest at 2.17 eV, where ε is 6.1 + 22i along a, 2.6 + 30i along b and −7.8 + 29i along c."]}, "run_times": {"this_property": ["r²SCAN single point with independent-particle optics (16 atoms, 180 k-points, 166 empty bands): 49 min on 16 vCPUs (AMD EPYC)."]}}